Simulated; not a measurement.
{"formula": "LaHfSbO6", "space_group": "P-31c", "property": "phonon spectrum", "method": {"name": "harmonic phonons by finite displacements in r²SCAN", "program": "The DFT code for the forces and phonopy 4.13 for the interpolation, with our own scripts for the force constants and sums", "known_error": "In our tests of r²SCAN on insulators without moments, the highest optical frequency at Γ, without any longitudinal shift, was typically 1.3% from the measured one (91 crystals) and the entropy at 298 K 1.2% (62), with nine in ten within about 6 and 4%, but one soft polar mode was 30% too low."}, "notes": ["The force constants are from frozen waves at 4 distinct wavevectors, on a superlattice that is at least 10 Å across.", "The LO–TO splitting is from Born charges and ε∞ found by perturbation theory with r²SCAN.", "The optical frequencies at Γ are without the shift of the longitudinal modes.", "The sums over the modes are given whether or not the crystal survives to each temperature, and leave out anharmonicity and thermal expansion.", "An instability between the calculated wavevectors could be missed, as could a weak one to a uniform strain.", "The Debye temperature is that of a Debye spectrum with the same mean frequency, and can lie far from the usual one, which rests on the sound waves.", "The dispersion's lines are in the reciprocal axes of the conventional cell, and run from Γ up to the wave that doubles the primitive cell. A point with * is interpolated, which is least sure for the lowest branches, and can make a real mode imaginary. At ζ = 0 the longitudinal modes have their shift for that direction.", "The values leave out spin–orbit coupling.", "The remaining notes are on the crystal's structure and ground state.", "The gap in r²SCAN is typically 20 to 30% too narrow, by our tests."], "values": {"has_imaginary_modes": false, "highest_frequency_cm-1": 683, "optical_frequencies_at_gamma_cm-1": [75, 75, 93, 97, 97, 104, 120, 120, 122, 124, 175, 178, 178, 206, 206, 240, 240, 243, 255, 255, 284, 290, 308, 308, 321, 321, 329, 429, 429, 448, 448, 454, 482, 482, 491, 491, 495, 495, 507, 507, 522, 552, 593, 593, 602, 602, 652, 655, 659, 661, 670], "highest_longitudinal_frequency_at_gamma_cm-1": 683, "frequencies_at_zone_boundary_cm-1": {"M": [18, 63, 66, 79, 92, 96, 101, 102, 115, 121, 129, 139, 157, 176, 187, 187, 194, 200, 233, 235, 249, 254, 260, 266, 277, 280, 295, 304, 351, 366, 431, 434, 452, 454, 461, 482, 485, 490, 492, 520, 524, 530, 545, 548, 558, 564, 588, 591, 646, 652, 662, 663, 672, 674], "A": [46, 46, 46, 46, 69, 69, 112, 112, 112, 112, 112, 112, 173, 173, 193, 193, 193, 193, 246, 246, 246, 246, 261, 261, 315, 315, 315, 315, 318, 318, 438, 438, 438, 438, 486, 486, 486, 486, 502, 502, 502, 502, 526, 526, 597, 597, 597, 597, 654, 654, 660, 660, 670, 670], "L": [58, 58, 67, 67, 87, 87, 106, 106, 121, 121, 129, 129, 166, 166, 182, 182, 201, 201, 240, 240, 250, 250, 264, 264, 274, 274, 300, 300, 360, 360, 432, 432, 456, 456, 469, 469, 495, 495, 503, 503, 517, 517, 549, 549, 561, 561, 592, 592, 649, 649, 665, 665, 671, 671]}, "dispersion_cm-1": {"(ζ, 0, 0)": {"ζ = 0": [0, 0, 0, 75, 75, 93, 97, 97, 104, 120, 122, 124, 139, 175, 178, 179, 206, 206, 240, 243, 255, 255, 266, 284, 290, 308, 321, 321, 329, 331, 429, 448, 448, 455, 481, 482, 484, 491, 491, 495, 507, 507, 522, 552, 575, 593, 602, 602, 652, 655, 659, 661, 670, 683], "ζ = 1/4*": [39, 53, 60, 78, 90, 97, 104, 105, 105, 116, 122, 127, 129, 160, 183, 189, 195, 211, 238, 245, 253, 263, 263, 275, 276, 302, 304, 314, 343, 351, 427, 433, 452, 460, 470, 483, 483, 490, 493, 502, 512, 512, 547, 557, 562, 574, 596, 597, 653, 657, 661, 662, 663, 681], "ζ = 1/2": [18, 63, 66, 79, 92, 96, 101, 102, 115, 121, 129, 139, 157, 176, 187, 187, 194, 200, 233, 235, 249, 254, 260, 266, 277, 280, 295, 304, 351, 366, 431, 434, 452, 454, 461, 482, 485, 490, 492, 520, 524, 530, 545, 548, 558, 564, 588, 591, 646, 652, 662, 663, 672, 674]}, "(ζ, ζ, 0)": {"ζ = 0": [0, 0, 0, 75, 75, 93, 97, 97, 104, 120, 122, 124, 139, 175, 178, 179, 206, 206, 240, 243, 255, 255, 266, 284, 290, 308, 321, 321, 329, 331, 429, 448, 448, 455, 481, 482, 484, 491, 491, 495, 507, 507, 522, 552, 575, 593, 602, 602, 652, 655, 659, 661, 670, 683], "ζ = 1/3*": [62, 62, 81, 81, 96, 100, 103, 103, 116, 121, 121, 121, 175, 175, 185, 188, 191, 191, 235, 235, 250, 250, 264, 275, 275, 279, 295, 295, 353, 368, 431, 431, 447, 462, 468, 479, 479, 482, 516, 520, 520, 523, 523, 540, 567, 567, 592, 592, 644, 652, 665, 665, 672, 672], "ζ = 1/2": [18, 63, 66, 79, 92, 96, 101, 102, 115, 121, 129, 139, 157, 176, 187, 187, 194, 200, 233, 235, 249, 254, 260, 266, 277, 280, 295, 304, 351, 366, 431, 434, 452, 454, 461, 482, 485, 490, 492, 520, 524, 530, 545, 548, 558, 564, 588, 591, 646, 652, 662, 663, 672, 674]}, "(0, 0, ζ)": {"ζ = 0": [0, 0, 0, 75, 75, 93, 97, 97, 112, 120, 120, 122, 161, 175, 178, 178, 206, 206, 240, 240, 255, 255, 258, 284, 290, 308, 308, 321, 321, 329, 429, 429, 448, 448, 482, 482, 491, 491, 495, 495, 507, 507, 522, 530, 593, 593, 602, 602, 652, 655, 659, 661, 670, 670], "ζ = 1/4*": [23, 23, 37, 65, 65, 88, 103, 103, 112, 116, 118, 118, 165, 176, 182, 182, 202, 202, 242, 242, 252, 252, 258, 271, 304, 310, 310, 319, 319, 326, 431, 431, 445, 445, 483, 483, 489, 489, 498, 498, 505, 505, 523, 529, 594, 594, 600, 600, 653, 655, 659, 661, 670, 670], "ζ = 1/2": [46, 46, 46, 46, 69, 69, 112, 112, 112, 112, 112, 112, 173, 173, 193, 193, 193, 193, 246, 246, 246, 246, 261, 261, 315, 315, 315, 315, 318, 318, 438, 438, 438, 438, 486, 486, 486, 486, 502, 502, 502, 502, 526, 526, 597, 597, 597, 597, 654, 654, 660, 660, 670, 670]}}, "density_of_states": {"bin_width_cm-1": 40, "percent_of_modes": [1, 6, 11, 6, 7, 4, 11, 5, 3, 1, 4, 7, 11, 5, 7, 1, 11, 0]}, "mean_frequency_cm-1": 347, "mean_frequency_by_element_cm-1": {"La": 117, "Hf": 156, "Sb": 241, "O": 435}, "debye_temperature_of_the_mean_frequency_K": 665, "widest_gap_cm-1": 58, "branch_groups": [{"branches": 18, "range_cm-1": [0, 211], "kinetic_energy_percent": {"La": 31, "Hf": 26, "O": 25, "Sb": 17}}, {"branches": 12, "range_cm-1": [223, 369], "kinetic_energy_percent": {"O": 73, "Sb": 16}}, {"branches": 18, "range_cm-1": [427, 602], "kinetic_energy_percent": {"O": 94}}, {"branches": 6, "range_cm-1": [610, 683], "kinetic_energy_percent": {"O": 96}}], "zero_point_energy_meV_per_atom": 64.5, "vibrational_free_energy_meV_per_atom": {"50 K": 64, "100 K": 62, "200 K": 52, "298 K": 34, "600 K": -58, "1000 K": -234}, "vibrational_entropy_J_per_K_mol_atoms": {"50 K": 1.9, "100 K": 6.0, "200 K": 14.1, "298 K": 21.0, "600 K": 36.1, "1000 K": 48.2}, "isochoric_heat_capacity_J_per_K_mol_atoms": {"50 K": 3.7, "100 K": 8.4, "200 K": 15.3, "298 K": 19.2, "600 K": 23.2, "1000 K": 24.3}, "isochoric_specific_heat_at_298_K_J_per_g_K": 0.323, "mean_on_site_force_constant_N_per_m": {"La": 142, "Hf": 380, "Sb": 592, "O": 204}, "rms_displacement_along_one_axis_at_298_K_Å": {"La": 0.082, "Hf": 0.072, "Sb": 0.064, "O": 0.088}, "rms_displacement_along_one_axis_at_0_K_Å": {"La": 0.035, "Hf": 0.03, "Sb": 0.03, "O": 0.056}, "rms_displacement_by_axis_at_298_K_Å": {"La": {"c": 0.068, "perpendicular to c": 0.088}, "Hf": {"c": 0.087, "perpendicular to c": 0.062}, "Sb": {"c": 0.071, "perpendicular to c": 0.06}, "O": {"c": 0.091, "perpendicular to c": 0.086}}}, "structure": {"cell": {"a": 5.396, "c": 10.295}, "sites": [["La", "2b", 0, 0, 0], ["Hf", "2c", "1/3", "2/3", 0.25], ["Sb", "2d", "2/3", "1/3", 0.25], ["O", "12i", 0.0134, 0.3751, 0.6424]], "relaxed_in": "r²SCAN", "starting_structure": "a calculated one from the Alexandria database"}, "ground_state": {"method": "r²SCAN", "program": "dft", "energy_above_hull_meV_per_atom": 36, "magnetic_order": "none"}, "notes_on_the_results": {"notes": ["The zone's boundary is listed only where a wave doubles the cell. The softest mode there has 48% of its kinetic energy on La, 35% on Hf and 10% on O. La moves furthest."]}, "run_times": {"this_property": ["r²SCAN single point (18 atoms, 96 k-points): 20 s on 4 vCPUs (Intel Xeon).", "r²SCAN single point, 47 runs: from 7 s (18 atoms, 96 k-points) to 58 s (36 atoms, 48 k-points) on 16 vCPUs, summing to 18 min.", "r²SCAN DFPT permittivity and Born charges with their ground state (18 atoms, 48 k-points, further k-points of its own for the field's response): 10 s on 16 vCPUs (AMD EPYC).", "phonopy, phonon spectrum and thermal properties from given force constants (18 atoms): 13 s on 4 vCPUs (Intel Xeon).", "phonopy, phonon density of states from given force constants (18 atoms): 7 s on 4 vCPUs (Intel Xeon).", "phonopy, phonon dispersion from given force constants (18 atoms): 2 s on 4 vCPUs (Intel Xeon).", "Together these used 4.8 vCPU-hours."]}}